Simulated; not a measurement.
{"formula": "RhPd3In4", "space_group": "P4/mmm", "property": "Bader charges", "method": {"name": "r²SCAN, with Bader's analysis of the density", "program": "our DFT code", "known_error": "In our tests on over 100 crystals, our DFT code's and VASP's mean charges of an element differed by 0.01 e in the median, and by about 0.3 e at most, in perchlorates, where our DFT code's match a calculation with all the electrons."}, "notes": ["Sites are numbered by element in the order of the structure's list, and are given only where an element's atoms differ by 0.05 e or more.", "A Bader charge is not an oxidation state: in a salt it's usually smaller, and in an alloy it also counts how the atoms share the space.", "Our own script averages the atoms' charges, and gives any maximum of the density on a bond between two like atoms of a non-metal or metalloid to those atoms.", "Electrons between the atoms, as in an electride, count as an atom's unless the density has a maximum there."], "caution": "The crystal's structure or ground state is in some doubt; see the notes after the results.", "structure": {"cell": {"a": 3.215, "c": 13.306}, "sites": [["Rh", "1a", 0, 0, 0], ["Pd", "1b", 0, 0, 0.5], ["Pd", "2g", 0, 0, 0.2467], ["In", "2h", 0.5, 0.5, 0.1214], ["In", "2h", 0.5, 0.5, 0.3739]], "relaxed_in": "r²SCAN", "starting_structure": "a calculated one from the Alexandria database"}, "values": {"mean_charges_e": {"Rh": -0.7, "Pd": -0.61, "In": 0.64}, "charges_of_unlike_sites_e": {"In1": 0.66, "In2": 0.61}, "mean_basin_volumes_Å3": {"Rh": 18.4, "Pd": 18.4, "In": 16.0}}, "ground_state": {"method": "r²SCAN", "program": "our DFT code", "energy_above_hull_meV_per_atom": 13, "magnetic_order": "antiferromagnetic", "kind_of_order_is_decided_in_this_method": false}, "notes_on_the_results": {"notes": ["The remaining notes are on the crystal's structure and ground state.", "The magnetic order is undecided, since the lowest states are too close to rank with confidence. DFT often gives a metal weak moments that the real one lacks, so this one's may not be real."]}, "run_times": {"this_property": ["Our DFT code, r²SCAN single point with Bader charges (16 atoms, 338 k-points, spin-polarised): 38 s on 16 vCPUs (AMD EPYC)."]}}